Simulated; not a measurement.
{"formula": "HfTi3O8", "space_group": "P-1", "property": "electronic permittivity and Born charges", "method": {"name": "HSE06 perturbation theory, with the ions held, on the structure from r²SCAN", "program": "dft", "known_error": "In our tests of HSE06 on 19 crystals without moments, the electronic permittivity was typically 2% from the measured one, and at worst 35% too low."}, "notes": ["The indices and the reflectance, at normal incidence, hold well below the gap and above the vibrations, and the polarisability is by Clausius and Mossotti's relation. A single permittivity is a mean over directions, and the single index and the reflectance follow from the mean electronic permittivity. The principal indices are listed lowest first, and the birefringence is their spread.", "Tensors have x along a and y in the plane of a and b, and a Born tensor is that of the atom at its site's listed position, with a row for each direction of the field. An element's sites are numbered in the structure's order.", "The structure's stability wasn't tested in HSE06.", "The values leave out spin–orbit coupling.", "The remaining notes are on the crystal's structure and ground state.", "The gap in r²SCAN is typically 20 to 30% too narrow, by our tests."], "structure": {"cell": {"a": 4.891, "b": 5.16, "c": 9.853, "alpha": 91.16, "beta": 90.99, "gamma": 99.23}, "sites": [["Hf", "2i", 0.2148, 0.2923, 0.228], ["Ti", "2i", 0.2172, 0.2761, 0.7245], ["Ti", "2i", 0.2349, 0.7904, 0.5234], ["Ti", "2i", 0.2372, 0.7901, 0.0265], ["O", "2i", 0.0377, 0.0412, 0.3764], ["O", "2i", 0.0461, 0.0427, 0.8702], ["O", "2i", 0.0598, 0.5562, 0.3781], ["O", "2i", 0.0687, 0.5327, 0.881], ["O", "2i", 0.4231, 0.6312, 0.6524], ["O", "2i", 0.4411, 0.1368, 0.5934], ["O", "2i", 0.4409, 0.6567, 0.1605], ["O", "2i", 0.4441, 0.1448, 0.0863]], "relaxed_in": "r²SCAN", "starting_structure": "an ordered model of a disordered alloy, made by putting other elements into a structure from the Materials Project or the Crystallography Open Database and relaxing it with the learned potential PET-OMat"}, "values": {"electronic_permittivity": 5.55, "refractive_index": 2.36, "principal_refractive_indices": [2.287, 2.379, 2.403], "birefringence": 0.116, "reflectance_below_the_gap": 0.163, "electronic_polarisability_Å3_per_formula_unit": 17.7, "electronic_permittivity_tensor": [[5.6, 0.15, -0.01], [0.15, 5.29, 0], [-0.01, 0, 5.77]], "born_charges_e": [{"site": "Hf", "mean": 5.29, "tensor": [[5.39, 0.07, -0.39], [-0.01, 5.05, 0.36], [-0.28, 0.11, 5.44]]}, {"site": "Ti1", "mean": 5.48, "tensor": [[5.54, -0.11, -0.33], [-0.07, 4.8, 0.27], [-0.17, -0.03, 6.11]]}, {"site": "Ti2", "mean": 5.34, "tensor": [[5.45, 0.19, 0.38], [-0.07, 5.03, -0.36], [0.26, 0.1, 5.55]]}, {"site": "Ti3", "mean": 5.36, "tensor": [[5.7, 0.35, 0.38], [0.58, 4.8, -0.35], [0.24, -0.24, 5.58]]}, {"site": "O1", "mean": -2.54, "tensor": [[-2.49, 0.02, 0.46], [0.08, -2.57, 0.1], [0.45, 0.17, -2.56]]}, {"site": "O2", "mean": -2.62, "tensor": [[-2.54, -0.06, 0.65], [-0.15, -2.49, 0.38], [0.63, 0.52, -2.83]]}, {"site": "O3", "mean": -2.69, "tensor": [[-2.52, 0.04, -0.73], [0.1, -2.57, -0.49], [-0.59, -0.63, -2.99]]}, {"site": "O4", "mean": -2.68, "tensor": [[-2.44, -0.12, -0.45], [-0.08, -2.68, -0.65], [-0.46, -0.62, -2.92]]}, {"site": "O5", "mean": -2.75, "tensor": [[-2.8, 0.03, -1.18], [0.16, -2.59, 1.17], [-1.42, 1.02, -2.85]]}, {"site": "O6", "mean": -2.75, "tensor": [[-3.13, -0.09, 1.46], [-0.13, -2.28, -0.72], [1.62, -0.76, -2.83]]}, {"site": "O7", "mean": -2.8, "tensor": [[-3.12, -0.05, -1.5], [0, -2.18, 0.8], [-1.8, 0.84, -3.1]]}, {"site": "O8", "mean": -2.65, "tensor": [[-3.04, -0.28, 1.25], [-0.42, -2.31, -0.5], [1.52, -0.47, -2.6]]}]}, "ground_state": {"method": "r²SCAN", "program": "dft", "energy_above_hull_meV_per_atom": 50, "magnetic_order": "none"}, "run_times": {"this_property": ["HSE06 single point (24 atoms, 18 k-points): 19 s on 16 vCPUs (AMD EPYC).", "HSE06 DFPT permittivity and Born charges with their ground state (24 atoms, 18 k-points): 8.3 min on 16 vCPUs (AMD EPYC).", "Together these used 2.3 vCPU-hours."]}}